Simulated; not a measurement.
{"material": "amorphous Si₄₅Zn₂₉Ti₁₆Al₁₀ oxide", "family": "silicate glasses and oxynitrides", "design": {"base": "Si", "second": "Al", "second_percent": 10, "third": "Ti", "third_percent": 16, "fourth": "Zn", "fourth_percent": 29, "nitrogen": 0}, "nominal_atomic_percent": {"Al": 3.76, "O": 62.41, "Si": 16.92, "Ti": 6.02, "Zn": 10.9}, "method": "One cell of this glass, which learned potentials quenched from the melt and DFT then relaxed. One cell's values scatter about the glass's. Springs kept the hot anions from pairing. So fast a quench leaves more disorder than a real glass has, and the composition may really crystallise or unmix. VASP then calculated the cells in r²SCAN+rVV10 at one k-point, without spin. A cell counts as relaxed if no force is over 0.15 eV/Å. A learned potential proposes how the ions follow a strain or a field, and directions in which it slides are pinned. That can leave one cell's modulus a fifth too high. The moduli are Voigt's averages, an upper bound. Neighbours are counted within 1.32 times the cation's usual distance to its three nearest anions, and their means are over the cations. The mean bond length averages each kind of bond's median. The formation energy is from the elements' crystals and molecules, whose runs had their own cutoff and k-meshes, with no correction. The electrons' responses are plain r²SCAN's. The spectrum is of independent electrons on a finer mesh, with the empty bands raised by HSE06's shift. Tauc's line is fitted where α is 30,000 to 200,000 per cm, and no gap is given where it ends well below the cells' lowest transitions. The index is at 633 nm, from ε∞ in a finite field, with that spectrum's dispersion.", "check_against_measurements": {"summary": "Against measurements on dense films and bulk glasses of oxides and oxynitrides, this method's mean error, and its root-mean-square error in a change, were: density 1% low and 5% (45 cases); Young's modulus 18% low and 21% (29 cases); index 1% high and 3% (34 cases); dielectric constant κ 3% low and 37% (76 cases); Tauc gap 13% low and 23% (31 cases, and 1 with no value). Over amorphous materials of all sorts, they were 1% high and 2% for 50 bond lengths, and 1% high and 13% for 53 coordination numbers. No formation energy or thermal conductivity was compared.", "properties": {"density": {"bar": "met", "least_change_taken_as_resolved": "12%"}, "Young's modulus": {"bar": "missed, with an error in a change of 21% (23% among films), against a bar of 11% and 64% for predicting no change", "least_change_taken_as_resolved": "26%"}, "refractive index": {"bar": "missed, with an error in a change of 4.1% among films, against a bar of 3.5% and 19% for predicting no change", "least_change_taken_as_resolved": "7%"}, "dielectric constant κ": {"bar": "missed, with an error in a change of 37% (45% among films), against a bar of 15% and 90% for predicting no change", "least_change_taken_as_resolved": "57%"}, "Tauc gap": {"bar": "missed, with an error in a change of 23%, against a bar of 9% and 39% for predicting no change", "least_change_taken_as_resolved": "26%"}, "mean bond length": {"bar": "missed, with an error in a change of 2.7% among films, against a bar of 2% and 22% for predicting no change", "least_change_taken_as_resolved": "4%"}, "mean coordination number": {"bar": "missed, with an error in a change of 13% (15% among films), against a bar of 10% and 69% for predicting no change", "least_change_taken_as_resolved": "17%"}}}, "atoms_in_the_cell": {"Al": 4, "O": 63, "Si": 17, "Ti": 6, "Zn": 11}, "density_g_per_cm3": 3.438, "youngs_modulus_gpa": 80.485, "mean_coordination": 4.447, "mean_bond_length_angstrom": 1.817, "formation_energy_ev_per_atom": -2.744, "static_dielectric_constant": 9.957, "refractive_index": 1.755, "tauc_gap_ev": 4.591, "bulk_modulus_gpa": 52.481, "shear_modulus_gpa": 32.339, "electronic_dielectric_constant": 3.004, "hse06_gap_between_levels_at_gamma_ev": 4.839, "failures": [], "structure_from_the_learned_potential": {"cubic_cell_side_angstrom": 10.829, "positions_angstrom": {"Al": [[10.349, 6.858, 10.736], [6.704, 3.032, 10.042], [9.535, 3.41, 9.329], [4.022, 9.937, 4.527]], "O": [[5.852, 9.881, 1.066], [3.931, 1.877, 8.467], [6.174, 1.26, 9.89], [5.558, 1.832, 5.12], [9.955, 4.18, 7.888], [0.057, 8.036, 7.527], [8.188, 8.189, 2.119], [1.195, 8.125, 5.4], [8.938, 1.769, 8.987], [9.146, 10.171, 8.623], [4.513, 3.409, 2.657], [2.535, 0.406, 10.686], [2.126, 6.283, 7.045], [2.434, 8.739, 8.489], [1.524, 10.167, 2.618], [9.466, 6.503, 9.232], [6.546, 5.743, 7.914], [5.962, 0.431, 7.399], [5.467, 7.236, 2.149], [5.073, 7.777, 7.462], [7.469, 2.438, 0.785], [6.861, 7.538, 10.377], [9.935, 8.57, 10.502], [5.278, 4.514, 5.96], [6.795, 1.032, 2.874], [2.897, 8.842, 0.135], [8.493, 4.38, 5.621], [10.628, 7.938, 2.488], [1.143, 1.326, 4.352], [3.043, 10.024, 5.989], [3.919, 0.406, 3.367], [4.399, 10.242, 9.095], [10.641, 5.8, 5.942], [0.106, 10.648, 6.46], [6.273, 3.218, 8.271], [8.993, 6.059, 3.681], [1.954, 0.131, 8.353], [3.674, 6.416, 10.169], [10.488, 3.298, 10.827], [6.702, 4.815, 3.757], [4.013, 4.719, 8.034], [7.944, 0.766, 5.59], [2.142, 2.078, 6.611], [4.313, 6.041, 4.123], [8.323, 10.766, 0.276], [4.803, 1.472, 1.241], [2.873, 6.828, 1.897], [1.104, 1.815, 1.871], [3.561, 8.504, 3.646], [9.414, 5.99, 1.15], [9.923, 0.291, 2.866], [8.082, 4.199, 10.016], [10.74, 0.59, 10.526], [7.835, 8.001, 7.521], [8.856, 3.389, 3.154], [1.481, 2.655, 9.094], [10.686, 3.088, 5.654], [1.198, 6.656, 10.746], [2.836, 3.26, 0.438], [6.503, 6.795, 5.495], [2.259, 3.842, 4.799], [5.642, 10.021, 5.259], [5.259, 3.82, 10.817]], "Si": [[5.713, 5.563, 4.78], [0.777, 6.962, 6.463], [5.561, 4.441, 7.585], [9.303, 7.016, 2.431], [9.284, 0.422, 9.857], [4.084, 7.14, 2.934], [2.782, 9.96, 9.619], [8.296, 4.634, 4.031], [6.334, 0.581, 5.798], [2.637, 7.207, 0.306], [1.372, 2.614, 5.285], [4.313, 3.042, 1.075], [0.686, 0.689, 2.948], [6.528, 7.183, 7.081], [5.141, 0.853, 8.75], [9.963, 4.369, 6.334], [2.335, 1.715, 8.143]], "Ti": [[5.124, 1.797, 3.323], [1.411, 9.624, 6.89], [6.583, 8.243, 1.115], [1.099, 2.03, 0.069], [9.357, 8.233, 8.629], [6.703, 0.758, 0.977]], "Zn": [[4.521, 9.536, 7.174], [7.594, 5.977, 9.703], [3.475, 4.481, 9.883], [1.342, 8.461, 3.508], [9.716, 9.629, 1.417], [8.553, 1.432, 3.682], [8.97, 3.71, 1.199], [3.431, 7.008, 8.333], [9.219, 0.454, 6.985], [3.209, 10.641, 1.566], [3.001, 4.742, 6.231]]}}, "structure_relaxed_by_dft": {"cubic_cell_side_angstrom": 10.789, "positions_angstrom": {"Al": [[10.276, 6.81, 10.674], [6.662, 3.033, 10.015], [9.5, 3.404, 9.289], [4.023, 9.921, 4.518]], "O": [[5.76, 9.875, 1.104], [3.971, 1.839, 8.377], [6.161, 1.253, 9.888], [5.541, 1.825, 5.172], [9.986, 4.127, 7.844], [0.05, 8.019, 7.474], [8.101, 8.145, 2.11], [1.194, 8.114, 5.349], [8.931, 1.749, 8.935], [9.09, 10.12, 8.609], [4.529, 3.451, 2.684], [2.544, 0.423, 10.666], [2.112, 6.253, 6.987], [2.4, 8.717, 8.453], [1.555, 10.11, 2.557], [9.406, 6.467, 9.163], [6.505, 5.708, 7.875], [6.03, 0.383, 7.409], [5.405, 7.156, 2.051], [5.024, 7.717, 7.413], [7.444, 2.451, 0.801], [6.837, 7.571, 10.298], [9.872, 8.52, 10.453], [5.242, 4.48, 5.925], [6.774, 1.067, 2.91], [2.873, 8.794, 0.127], [8.445, 4.35, 5.621], [10.565, 7.904, 2.462], [1.176, 1.256, 4.353], [3.038, 10.007, 5.971], [3.921, 0.443, 3.38], [4.393, 10.186, 9.075], [10.591, 5.782, 5.891], [0.098, 10.665, 6.482], [6.265, 3.183, 8.236], [8.938, 6.038, 3.679], [1.945, 0.161, 8.338], [3.628, 6.346, 10.136], [10.458, 3.281, 10.777], [6.672, 4.761, 3.727], [3.971, 4.662, 7.993], [7.955, 0.777, 5.579], [2.113, 2.116, 6.597], [4.279, 6.01, 4.091], [8.287, 10.733, 0.31], [4.793, 1.511, 1.269], [2.795, 6.82, 1.913], [1.088, 1.829, 1.892], [3.604, 8.49, 3.624], [9.342, 5.951, 1.139], [9.905, 0.258, 2.865], [8.048, 4.186, 9.962], [10.723, 0.581, 10.489], [7.786, 7.976, 7.46], [8.849, 3.368, 3.153], [1.605, 2.724, 9.108], [10.648, 3.078, 5.561], [1.163, 6.606, 10.693], [2.801, 3.279, 0.523], [6.472, 6.754, 5.446], [2.283, 3.8, 4.711], [5.646, 9.975, 5.246], [5.225, 3.827, 10.768]], "Si": [[5.678, 5.518, 4.74], [0.768, 6.948, 6.407], [5.525, 4.397, 7.554], [9.232, 6.988, 2.421], [9.254, 0.404, 9.845], [4.054, 7.11, 2.905], [2.768, 9.93, 9.593], [8.264, 4.603, 4.025], [6.35, 0.564, 5.802], [2.598, 7.164, 0.303], [1.382, 2.59, 5.227], [4.303, 3.083, 1.105], [0.709, 0.655, 2.934], [6.486, 7.142, 7.032], [5.166, 0.82, 8.724], [9.938, 4.341, 6.291], [2.365, 1.735, 8.113]], "Ti": [[5.113, 1.844, 3.38], [1.395, 9.617, 6.871], [6.516, 8.238, 1.09], [1.123, 2.026, 0.099], [9.297, 8.209, 8.57], [6.671, 0.786, 1.022]], "Zn": [[4.502, 9.485, 7.153], [7.534, 5.966, 9.668], [3.319, 4.402, 9.803], [1.352, 8.405, 3.449], [9.696, 9.581, 1.413], [8.563, 1.419, 3.699], [8.96, 3.724, 1.208], [3.393, 6.965, 8.304], [9.199, 0.569, 7.034], [3.304, 10.607, 1.56], [2.989, 4.713, 6.167]]}}, "run_times": ["melt and quench on the learned potential PET-MAD-S 1.6 (with VASP's single points, to correct its pressure), 6 runs (101 atoms): 6,538 to 7,785 s each on 4 vCPUs (AMD EPYC).", "r²SCAN+rVV10 relaxation in VASP, 6 runs (101 atoms): 734 to 1,823 s each on 16 vCPUs (AMD EPYC, Intel Xeon).", "r²SCAN response to a field in VASP, 4 runs (101 atoms): 1,402 to 2,472 s each on 16 vCPUs (AMD EPYC, Intel Xeon).", "r²SCAN+rVV10 force constants in VASP, 4 runs (101 atoms): 1,120 to 1,859 s each on 16 vCPUs (AMD EPYC, Intel Xeon).", "r²SCAN+rVV10 elastic constants in VASP, 5 runs (101 atoms): 2,259 to 2,854 s each on 16 vCPUs (AMD EPYC, Intel Xeon).", "HSE06 levels in VASP, 4 runs (101 atoms): 220 to 248 s each on 16 vCPUs (AMD EPYC).", "r²SCAN optical spectrum in VASP, 4 runs (101 atoms): 673 to 906 s each on 16 vCPUs (AMD EPYC, Intel Xeon).", "r²SCAN response to a field in VASP (again, by damped steps, as the Born charges had missed their sum rule), 2 runs (101 atoms): 2,201 to 3,002 s each on 16 vCPUs (AMD EPYC).", "r²SCAN+rVV10 elastic constants in VASP, with no result: 2,367 s on 16 vCPUs (AMD EPYC)."]}